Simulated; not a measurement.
{"material": "amorphous SiO₂/largely crystalline HfO₂ with an oxide layer of 50% Be and 50% Mg", "family": "dipole layers between amorphous silica and largely crystalline hafnia", "design": {"dopant": "Mg", "codopant": "Be", "share": 50}, "added_cations_1e14_per_cm2": {"Be": 3.63, "Mg": 3.63}, "method": "Learned potentials made this structure. NEP89 quenched the two films, and PET-MAD relaxed them, and then, with every mass set to 25 u, melted the middle of the stack at 5000 K, held it at 3200 K for 4.5 ps, cooled it to 1400 K in 9 ps and then to 100 K, and relaxed it. r²SCAN at 500 eV (PAW, Γ point, dipole correction) then relaxed it for up to 12 steps, towards 0.12 eV/Å. Atoms tagged 0 stayed where the potentials put them, and those tagged 2 moved as one body. The undoped stacks' and crystalline oxides' values were calculated beforehand in the DFT code, with the same PAW files. A threshold shift is the vacuum step of a blank, which is the same stack with a layer of HfO₂, less this stack's.", "check_against_measurements": "This method missed its check: for six elements, differences between mean shifts were 0.32 V off, where 0.25 was allowed and predicting no change gives 0.44. That supports a large change's direction, and not its size. The other quantities are unchecked. No measured shift was compared for Be.", "limits": "There is no silicon channel, gate metal or fixed charge, and the layer was put at the interface by hand. The potentials have no explicit long-range electrostatics. PET-MAD's energies favour large dipoles more than r²SCAN's do, so it probably exaggerates differences between layers. The slab's free faces can set its gap. The melt's height is fixed by an assumed volume for each oxide, which the added thickness mostly repeats.", "note": "This is one small glass. Its step scatters from glass to glass by 0.6 to 1.2 V, depending on the layer, so only the mean of many is a prediction. A state's shares are as the DFT code divides it among the atoms, and another division would give other shares.", "zero_of_the_shifts": "The blank only adds HfO₂ to HfO₂, which should shift nothing, yet its vacuum step lies 0.26 ± 0.05 V from that of the stack with no layer, for an unknown cause. So the zero of these shifts is unsure by about that much, and those from the blank were mostly more negative than the measured ones. This layer's mean shift is negative from the blank and positive from the stack with no layer, so the calculation doesn't show which way it moves a threshold.", "threshold_shift_of_all_cells_V": {"mean": -0.134, "standard_error": 0.073, "cells": 125, "mean_from_the_stack_with_no_layer": 0.137}, "r2SCAN": {"vacuum_step_hafnia_less_silica_eV": -1.602, "slab_gap_eV": 4.115, "highest_filled_state_shares": {"Si": 0.03, "O": 0.95, "Hf": 0.0, "Be": 0.01, "Mg": 0.01}, "lowest_empty_state_shares": {"Si": 0.0, "O": 0.41, "Hf": 0.59, "Be": 0.0, "Mg": 0.0}, "threshold_shift_V": 0.336, "largest_force_left_eV_per_angstrom": 0.045, "dopants": {"Be": {"effective_coordination_number": 3.01, "oxygen_bond_angstrom": 1.562, "share_of_its_oxygens_on_Si": 0.92, "share_of_its_oxygens_on_Hf": 0.17}, "Mg": {"effective_coordination_number": 4.1, "oxygen_bond_angstrom": 2.01, "share_of_its_oxygens_on_Si": 0.93, "share_of_its_oxygens_on_Hf": 0.14}}, "Si_O_Si_bridges": 37, "oxygens_on_one_Si": 22, "O_O_bonds": 0}, "structure_from_the_learned_potentials": {"cell_angstrom": [10.5, 10.5, 28.0], "elements": "Si O Si O O O O O O Si O O Si O O O Si O O O Si O O O Si O O O O O Si O Si Si Si Si Si Si O O O O O Si Si O O O Si O O Si O Si Si O O Si O Si O O O O Si O O O O O Si O O O O Hf O O O O Hf O O Hf O Hf Hf O O O O O Hf O Hf O Hf O Hf Hf Hf O Hf O Hf O Hf O Hf O O Hf O O Hf O Hf O O O O O O Hf Hf Hf Hf O O O O Hf O O O O O O O O O Hf O O Be O Mg O Be Be O O Mg Be O Mg O O Mg O", "tags": "1101011001111011100000001111101011110001110010010010100110011011100100011222211212221212111121121112121222112221121122111211122112222222111122121111111111111111", "positions_angstrom": [[8.646, 5.695, 11.775], [8.067, 1.386, 13.13], [9.562, 9.841, 6.614], [8.009, 3.175, 15.116], [8.583, 8.67, 6.006], [9.987, 4.988, 11.079], [10.156, 2.475, 11.959], [3.155, 3.699, 8.17], [9.185, 4.072, 5.91], [3.015, 5.241, 11.561], [4.42, 8.524, 9.944], [2.79, 0.166, 10.109], [7.872, 7.739, 9.8], [2.905, 9.26, 7.902], [4.459, 4.714, 12.071], [5.995, 3.437, 10.182], [2.984, 9.154, 9.498], [1.441, 1.63, 7.605], [7.373, 2.01, 6.089], [2.531, 6.176, 7.62], [7.741, 3.559, 6.541], [5.068, 5.57, 7.899], [2.299, 7.861, 5.679], [6.284, 1.317, 8.361], [6.703, 9.918, 15.23], [1.065, 3.013, 9.844], [9.351, 10.43, 11.588], [3.814, 2.46, 10.958], [2.833, 9.094, 14.3], [8.574, 0.166, 7.631], [5.356, 9.116, 11.145], [7.752, 3.458, 8.196], [1.183, 9.241, 14.058], [6.992, 2.522, 9.304], [5.098, 3.301, 11.549], [8.888, 1.456, 11.685], [7.122, 0.737, 7.104], [2.515, 6.272, 6.002], [0.587, 4.054, 7.625], [5.257, 0.239, 11.028], [5.764, 2.574, 12.78], [3.245, 5.538, 9.988], [2.121, 0.061, 5.701], [1.067, 1.28, 6.036], [5.764, 5.697, 15.686], [4.037, 5.784, 5.525], [10.129, 0.573, 5.702], [1.79, 8.3, 10.18], [3.575, 5.255, 8.454], [0.416, 9.106, 7.126], [7.973, 4.534, 12.66], [7.108, 8.424, 6.705], [9.323, 8.275, 10.036], [5.492, 5.781, 6.339], [1.964, 9.177, 6.576], [6.902, 8.635, 10.916], [0.453, 8.146, 15.063], [1.657, 3.068, 8.342], [7.347, 8.009, 8.265], [0.46, 3.697, 11.199], [7.76, 6.242, 10.465], [6.373, 9.893, 6.546], [2.664, 6.674, 12.248], [1.802, 4.24, 11.945], [3.732, 0.887, 11.251], [0.985, 2.749, 5.327], [1.237, 5.369, 5.454], [8.058, 1.909, 10.372], [6.233, 7.219, 6.073], [6.572, 4.59, 6.013], [0.334, 4.105, 6.024], [4.779, 8.736, 12.609], [2.49, 1.524, 17.011], [2.363, 8.189, 20.852], [0.6, 3.256, 22.667], [4.112, 7.076, 21.139], [5.857, 5.669, 20.653], [0.702, 1.53, 18.967], [4.276, 9.524, 18.729], [7.616, 0.449, 22.604], [5.982, 0.136, 18.479], [4.108, 3.26, 22.666], [0.606, 0.447, 22.61], [4.105, 1.825, 21.141], [7.798, 0.515, 15.829], [0.612, 7.073, 21.146], [9.297, 5.753, 18.477], [7.603, 3.258, 22.663], [5.707, 1.667, 17.062], [9.392, 1.825, 17.083], [0.263, 9.605, 18.118], [9.519, 6.797, 16.796], [9.354, 4.408, 22.24], [0.293, 0.091, 14.367], [5.969, 5.477, 18.596], [2.35, 0.412, 20.656], [9.242, 0.334, 18.572], [2.475, 9.228, 17.062], [7.439, 2.694, 16.956], [2.353, 4.408, 22.241], [2.37, 0.172, 18.5], [5.855, 2.94, 20.846], [0.772, 7.952, 17.046], [4.104, 5.699, 22.607], [0.601, 1.822, 21.138], [4.118, 8.508, 22.667], [4.162, 8.098, 17.303], [0.638, 6.856, 18.957], [5.856, 4.409, 22.235], [7.611, 8.508, 22.665], [5.862, 8.192, 20.844], [9.429, 1.5, 14.815], [4.511, 6.289, 14.937], [9.354, 5.668, 20.66], [2.35, 5.436, 18.511], [5.834, 6.713, 17.008], [9.364, 9.661, 22.236], [9.365, 8.19, 20.852], [4.026, 1.557, 19.031], [2.484, 4.046, 17.003], [7.682, 9.64, 18.531], [0.616, 8.505, 22.673], [3.27, 0.542, 12.719], [4.072, 2.858, 17.453], [0.831, 2.784, 17.139], [7.607, 1.824, 21.134], [5.864, 9.658, 22.236], [7.576, 6.705, 19.095], [4.148, 6.838, 18.971], [5.859, 0.416, 20.653], [7.602, 5.701, 22.613], [7.611, 7.075, 21.14], [4.108, 0.449, 22.609], [2.353, 2.936, 20.855], [9.36, 0.415, 20.649], [2.348, 5.664, 20.657], [2.466, 6.768, 17.033], [0.367, 4.39, 18.32], [4.215, 4.304, 18.839], [5.73, 0.208, 14.152], [0.606, 5.697, 22.618], [2.363, 9.658, 22.241], [7.534, 1.67, 18.949], [9.354, 2.943, 20.847], [7.682, 4.364, 14.124], [7.603, 8.799, 14.442], [0.178, 9.382, 10.694], [7.734, 4.362, 18.093], [6.434, 1.382, 13.346], [4.012, 9.982, 13.511], [7.196, 5.657, 14.941], [8.932, 6.968, 12.783], [8.696, 7.142, 14.841], [1.813, 7.801, 11.658], [5.707, 9.426, 16.497], [3.776, 7.415, 13.65], [0.953, 8.764, 12.499], [0.31, 2.821, 15.263], [8.357, 8.84, 12.44], [5.591, 4.232, 16.547]]}, "structure_after_r2SCAN": {"cell_angstrom": [10.5, 10.5, 28.0], "elements": "Si O Si O O O O O O Si O O Si O O O Si O O O Si O O O Si O O O O O Si O Si Si Si Si Si Si O O O O O Si Si O O O Si O O Si O Si Si O O Si O Si O O O O Si O O O O O Si O O O O Hf O O O O Hf O O Hf O Hf Hf O O O O O Hf O Hf O Hf O Hf Hf Hf O Hf O Hf O Hf O Hf O O Hf O O Hf O Hf O O O O O O Hf Hf Hf Hf O O O O Hf O O O O O O O O O Hf O O Be O Mg O Be Be O O Mg Be O Mg O O Mg O", "tags": "1101011001111011100000001111101011110001110010010010100110011011100100011222211212221212111121121112121222112221121122111211122112222222111122121111111111111111", "positions_angstrom": [[8.849, 5.734, 11.613], [8.174, 1.345, 12.957], [9.562, 9.841, 6.614], [8.365, 3.259, 14.849], [8.583, 8.67, 6.006], [10.181, 4.998, 10.946], [10.23, 2.509, 12.004], [3.155, 3.699, 8.17], [9.185, 4.072, 5.91], [3.087, 5.222, 11.561], [4.616, 8.554, 9.828], [2.912, 0.111, 10.127], [8.032, 7.788, 9.716], [2.905, 9.26, 7.902], [4.546, 4.724, 12.043], [6.096, 3.435, 10.197], [3.134, 9.12, 9.467], [1.441, 1.63, 7.605], [7.373, 2.01, 6.089], [2.531, 6.176, 7.62], [7.741, 3.559, 6.541], [5.068, 5.57, 7.899], [2.299, 7.861, 5.679], [6.284, 1.317, 8.361], [7.043, 9.975, 15.02], [1.12, 2.941, 9.856], [9.604, 10.479, 11.443], [3.919, 2.46, 10.926], [3.093, 9.091, 14.184], [8.574, 0.166, 7.631], [5.548, 9.148, 11.034], [7.752, 3.458, 8.196], [1.466, 9.334, 13.902], [7.032, 2.503, 9.286], [5.186, 3.309, 11.545], [9.015, 1.453, 11.556], [7.122, 0.737, 7.104], [2.515, 6.272, 6.002], [0.587, 4.054, 7.625], [5.414, 0.272, 10.942], [5.867, 2.612, 12.784], [3.266, 5.533, 9.989], [2.121, 0.061, 5.701], [1.067, 1.28, 6.036], [6.127, 5.758, 15.426], [4.037, 5.784, 5.525], [10.129, 0.573, 5.702], [1.972, 8.213, 10.114], [3.575, 5.255, 8.454], [0.416, 9.106, 7.126], [8.125, 4.571, 12.44], [7.108, 8.424, 6.705], [9.484, 8.348, 9.889], [5.492, 5.781, 6.339], [1.964, 9.177, 6.576], [7.101, 8.688, 10.845], [0.683, 8.258, 14.882], [1.657, 3.068, 8.342], [7.347, 8.009, 8.265], [0.58, 3.684, 11.194], [7.952, 6.282, 10.333], [6.373, 9.893, 6.546], [2.73, 6.65, 12.246], [1.913, 4.186, 11.969], [3.878, 0.885, 11.213], [0.985, 2.749, 5.327], [1.237, 5.369, 5.454], [8.187, 1.893, 10.256], [6.233, 7.219, 6.073], [6.572, 4.59, 6.013], [0.334, 4.105, 6.024], [4.972, 8.738, 12.479], [2.856, 1.597, 16.704], [2.746, 8.266, 20.556], [0.983, 3.333, 22.372], [4.495, 7.153, 20.843], [6.241, 5.746, 20.358], [1.074, 1.627, 18.67], [4.649, 9.612, 18.479], [7.999, 0.526, 22.308], [6.367, 0.196, 18.203], [4.491, 3.337, 22.37], [0.99, 0.524, 22.314], [4.489, 1.902, 20.845], [8.111, 0.622, 15.567], [0.995, 7.15, 20.85], [9.669, 5.787, 18.206], [7.987, 3.336, 22.368], [6.072, 1.729, 16.804], [9.782, 1.89, 16.752], [0.646, 9.674, 17.902], [9.89, 6.844, 16.557], [9.738, 4.486, 21.945], [0.646, 0.218, 14.208], [6.359, 5.54, 18.311], [2.734, 0.49, 20.36], [9.632, 0.422, 18.274], [2.832, 9.297, 16.842], [7.802, 2.742, 16.68], [2.737, 4.485, 21.945], [2.737, 0.274, 18.218], [6.239, 3.017, 20.55], [1.135, 8.023, 16.834], [4.488, 5.777, 22.311], [0.985, 1.899, 20.843], [4.502, 8.585, 22.372], [4.52, 8.183, 17.072], [1.018, 6.919, 18.683], [6.24, 4.487, 21.939], [7.995, 8.586, 22.369], [6.246, 8.27, 20.548], [9.776, 1.648, 14.503], [4.868, 6.277, 14.652], [9.738, 5.746, 20.364], [2.73, 5.499, 18.21], [6.165, 6.776, 16.737], [9.748, 9.738, 21.941], [9.749, 8.267, 20.556], [4.385, 1.65, 18.739], [2.862, 4.128, 16.704], [8.079, 9.725, 18.253], [1.0, 8.582, 22.377], [3.491, 0.567, 12.704], [4.442, 2.928, 17.145], [1.214, 2.874, 16.806], [7.99, 1.902, 20.839], [6.248, 9.735, 21.94], [7.951, 6.769, 18.801], [4.516, 6.911, 18.699], [6.243, 0.493, 20.358], [7.986, 5.778, 22.317], [7.995, 7.153, 20.844], [4.492, 0.526, 22.313], [2.736, 3.014, 20.56], [9.744, 0.492, 20.353], [2.732, 5.741, 20.362], [2.834, 6.841, 16.746], [0.755, 4.456, 18.02], [4.596, 4.374, 18.536], [5.949, 0.18, 13.998], [0.989, 5.774, 22.322], [2.747, 9.735, 21.945], [7.929, 1.746, 18.656], [9.737, 3.02, 20.551], [7.99, 4.453, 13.919], [7.944, 8.863, 14.244], [0.402, 9.418, 10.524], [8.115, 4.42, 17.817], [6.592, 1.396, 13.222], [4.289, 9.989, 13.426], [7.583, 5.748, 14.738], [9.211, 6.992, 12.603], [9.09, 7.233, 14.662], [1.934, 7.78, 11.595], [6.093, 9.468, 16.3], [3.982, 7.416, 13.497], [1.17, 8.856, 12.366], [0.652, 2.981, 14.95], [8.631, 8.882, 12.29], [5.985, 4.287, 16.266]]}, "run_times": ["melt and quench of 2 cells with the learned potential PET-MAD, 64 runs (160 atoms): 2,148 to 7,943 s each on 4 vCPUs (AMD EPYC, Intel Xeon).", "r²SCAN relaxation, 126 runs (160 atoms): 101 to 791 s each on 16 vCPUs (AMD EPYC, Intel Xeon).", "HSE06 single point, 4 runs (160 atoms): 426 to 880 s each on 16 vCPUs (AMD EPYC, Intel Xeon)."]}